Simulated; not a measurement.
{"formula": "Ag2MgCr2O8", "space_group": "Amm2", "property": "refractive index and optical absorption", "method": {"name": "r²SCAN by independent particles, moved to HSE06's gap, without excitons, local fields, phonons or spin–orbit coupling", "program": "dft", "known_error": "In our tests on 54 crystals with direct gaps over 1.2 eV, it missed the refractive index measured below the gap by 3% on average, while Abbe numbers were about a quarter too high, and absorption near the edge was often only half the measured."}, "notes": ["The chromate ion also absorbs light below this gap, by an excitation within the ion, so the gap is no edge of absorption. The onsets and the Abbe number are then too high, and the index too low.", "The onsets share the error of HSE06's gap. We have no test on chromates, and in our tests on 35 oxides of other early transition metals with wide gaps, HSE06 lay 1.0 eV above the measured edge of absorption on average.", "Coordinates of k are in the reciprocal axes of the conventional cell.", "The remaining notes are on the crystal's structure and ground state.", "The gap in r²SCAN is typically 20 to 30% too narrow, by our tests."], "structure": {"cell": {"a": 6.392, "b": 6.246, "c": 8.988}, "sites": [["Ag", "4c", 0.2611, 0, 0], ["Mg", "2a", 0, 0, 0.3453], ["Cr", "2a", 0, 0, 0.6438], ["Cr", "2b", 0.5, 0, 0.362], ["O", "4c", 0.2042, 0, 0.7488], ["O", "4c", 0.2786, 0, 0.2579], ["O", "4d", 0, 0.2089, 0.5233], ["O", "4e", 0.5, 0.2099, 0.4674]], "relaxed_in": "r²SCAN", "starting_structure": "a calculated one from the Materials Project"}, "values": {"refractive_index_at_long_wavelengths": 2.32, "electronic_permittivity": 5.37, "refractive_index_at_589_nm": 2.57, "refractive_index_at_589_nm_by_polarisation": {"along a": 2.39, "along b": 2.67, "along c": 2.62}, "birefringence_at_long_wavelengths": 0.182, "birefringence_at_589_nm": 0.279, "abbe_number": null, "onset_of_direct_absorption_at_1_per_μm_eV": 2.52, "onset_above_band_gap_eV": 0.08, "onset_of_direct_absorption_at_10_per_μm_eV": 2.71, "direct_absorption_at_589_nm_per_μm": 0, "efficiency_of_an_ideal_solar_cell_0.5_μm_thick_by_direct_absorption_percent": 11.7}, "ground_state": {"method": "r²SCAN", "program": "dft", "energy_above_hull_meV_per_atom": 91, "magnetic_order": "none"}, "notes_on_the_results": {"notes": ["Every transition is moved up by 1.01 eV, which makes the least direct gap 2.49 eV, as in HSE06. The band gap in HSE06 is 2.44 eV, and without phonons nothing is absorbed between the two.", "The transition across r²SCAN's least direct gap, at a point near k = (0, 0, 0.89), is weak: its Kane energy 2|p|²/m is 0.01 eV, as a mean over polarisations (0.04 along a, 0.00 along b and 0.00 along c). The first transition at that point whose mean Kane energy is 1 eV or more lies 2.53 eV higher.", "The polarisations' onsets lie close together: their spread, from where one reaches 1 per μm to where all do, is 0.06 eV.", "Up to 9 eV, the mean ε₂, smoothed by 0.1 eV, has peaks of 5.9 at 3.2 eV, 6.2 at 5.0 eV, 3.9 at 7.3 eV and 4.0 at 8.3 eV.", "The mean index rises by 0.4504 from 656 to 486 nm, for an Abbe number of 3.5, which doesn't count, since the crystal absorbs at or near those wavelengths.", "Sunlight (AM1.5G) offers 7.0 mA/cm² above the band gap of 2.44 eV, of which a film 500 nm thick on a mirror, with no reflection at its front, absorbs 6.0 by direct transitions. With only the radiative loss of a perfect absorber with that gap, a film's efficiency would be 11.7%."]}, "run_times": {"this_property": ["HSE06 single point with band energies (13 atoms, 90 k-points, bands at 6 k-points): 30 s on 16 vCPUs (AMD EPYC).", "r²SCAN single point with independent-particle optics (13 atoms, 5×5×5 k-mesh, 112 bands, k·p interpolation between the k-points): 64 s on 4 vCPUs (AMD EPYC).", "r²SCAN single point with independent-particle optics (13 atoms, 5×5×5 k-mesh, 1 k-point for the optics, 28 empty bands): 27 s on 4 vCPUs (AMD EPYC).", "Together these used 14 vCPU-minutes."]}}